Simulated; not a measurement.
{"formula": "Ru2MnGa", "space_group": "Fm-3m", "property": "relaxed structure and formation energy", "method": {"name": "r²SCAN", "program": "dft", "known_error": "On magnetic metals in our tests, it missed measured formation enthalpies by 0.08 eV per atom and volumes by 2% on average."}, "notes": ["A learned potential took the relaxation's first steps, and DFT finished it. No distortion of lower symmetry was looked for, except any that an order of spins or orbitals brings, so the crystal may be unstable against one.", "The hull is built from a list of measured and predicted phases of these elements, in the same method. Most of those were relaxed by a learned potential and then loosely by DFT, which in a few left the potential's cell as it was.", "In our tests the cohesive energies of 22 transition metals missed by 0.4 eV per atom on average, and a compound carries its elements' errors in proportion.", "The states at the Fermi level are averaged over about 0.1 eV.", "The formation energy is relative to hcp Ru, antiferromagnetic δ-Mn (lower in r²SCAN than its usual form) and α-Ga.", "Our list of phases has no other structure of this formula, so none was compared.", "The relaxed crystal is itself among the listed phases, one from the Materials Project.", "r²SCAN can give a metal moments that are too large, or that the real one lacks, and can choose the wrong order."], "values": {"formation_energy_eV_per_atom": -0.337, "energy_above_hull_meV_per_atom": 0, "cohesive_energy_eV_per_atom": 5.0, "band_gap_eV": 0.0, "states_at_fermi_level_per_eV_per_atom": 0.43, "unenhanced_sommerfeld_coefficient_mJ_per_K2_per_mol_of_atoms": 1.02, "density_g_per_cm3": 10.25, "volume_Å3_per_atom": 13.23, "magnetic_order": "antiferromagnetic", "kind_of_order_is_decided_in_this_method": true, "net_moment_μB_per_formula_unit": 0.0, "dimensions_of_bonding": 3, "is_polar": false, "nearest_neighbours_Å": {"Ru–Ga": 2.58, "Ru–Mn": 2.58}, "neighbours": {"Ru": "4 Ga at 2.58 Å, 4 Mn at 2.58 Å and 6 Ru at 2.98 Å", "Mn": "8 Ru at 2.58 Å and 6 Ga at 2.98 Å", "Ga": "8 Ru at 2.58 Å and 6 Mn at 2.98 Å"}, "lowest_mixture_of_other_formulas": [{"formula": "MnRu4Ga3", "space_group": "I4/mmm", "share_of_atoms": 0.667, "formation_energy_eV_per_atom": -0.336, "structure_is_from": "Alexandria"}, {"formula": "MnRu", "space_group": "Pm-3m", "share_of_atoms": 0.333, "formation_energy_eV_per_atom": -0.122, "structure_is_by_analogy": true}], "energy_above_that_mixture_meV_per_atom": -73}, "structure": {"cell": {"a": 5.96}, "sites": [["Ru", "8c", 0.25, 0.25, 0.25], ["Mn", "4a", 0, 0, 0], ["Ga", "4b", 0.5, 0.5, 0.5]], "relaxed_in": "r²SCAN", "before_relaxation": {"source": "a calculated one from the Materials Cloud three-dimensional crystals database, as copied in the data set Massive Atomic Diversity", "space_group": "Fm-3m", "cell": {"a": 5.913}, "sites": [["Ru", "8c", 0.25, 0.25, 0.25], ["Mn", "4a", 0, 0, 0], ["Ga", "4b", 0.5, 0.5, 0.5]]}}, "run_times": {"relaxation_and_ground_state": ["r²SCAN single point, 7 runs: from 2 s (4 atoms, 1,024 k-points, light settings) to 29 s (8 atoms, 864 k-points, spin-polarised) on 4 vCPUs, summing to 73 s.", "r²SCAN single point (16 atoms, 256 k-points, spin-polarised, light settings): 7 s on 16 vCPUs (AMD EPYC).", "r²SCAN relaxation (4 atoms, 9×9×9 k-mesh, spin-polarised, 3 steps): 12 s on 4 vCPUs (Intel Xeon 6975P-C).", "r²SCAN relaxation (4 atoms, 16×16×16 k-mesh, spin-polarised, 4 steps): 17 s on 16 vCPUs (AMD EPYC).", "r²SCAN single point with band energies (8 atoms, 864 k-points, bands at 213 k-points, spin-polarised): 3.2 min on 4 vCPUs (Intel Xeon Platinum 8124M).", "Together these used 25 vCPU-minutes."]}}